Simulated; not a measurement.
{"formula": "CeCo2Ge2", "space_group": "I4/mmm", "property": "magnetic ground state among collinear orders", "method": {"name": "r²SCAN", "program": "dft", "known_error": "On compounds of Ce, Yb and the actinides in our tests, it told rightly whether a magnet has a net moment or is an antiferromagnet in 29 of 41, and gave moments to 30 of 43 that have no magnetic order."}, "notes": ["The moments are spins alone, and a site's is that within a sphere whose radius is about 0.4 of its atom's shortest bond.", "Moments that are too large can reverse the polarisation's sign, as they do in iron.", "r²SCAN leaves the 4f electron of trivalent Ce at the Fermi level, which can make an insulator a metal. A partly filled 4f shell has several states in r²SCAN, and a calculation can end in one that is up to 0.1 eV per atom above the lowest.", "In our tests r²SCAN made most magnetic metals' net moments too large, a few by over half. A weak moment can be several times too large, and even a large one may not be real.", "The moment on Ce is the spin alone, without the orbital moment, which opposes the spin and is usually larger."], "caution": "Some of these results are doubtful; see the notes after them.", "structure": {"cell": {"a": 4.144, "c": 9.631}, "sites": [["Ce", "2a", 0, 0, 0], ["Co", "4d", 0, 0.5, 0.25], ["Ge", "4e", 0, 0, 0.364]], "relaxed_in": "r²SCAN", "starting_structure": "a calculated one from the Materials Project"}, "values": {"magnetic_order": "ferrimagnetic", "kind_of_order_is_decided_in_this_method": true, "net_moment_μB_per_formula_unit": 0.98, "magnetisation_T": 0.14, "site_moments_μB": {"Ce": -0.83, "Co": 1.05}, "spin_polarisation_at_fermi_level_percent": -17, "list_of_orders": [{"order": "the ground state's order (spins opposed in none of the Co–Co pairs at 2.93 Å, none at 4.82 Å and all of the Ce–Co pairs at 3.18 Å)", "energy_meV_per_magnetic_atom": 0}, {"order": "spins opposed in half of the Co–Co pairs at 2.93 Å, all at 4.82 Å and half of the Ce–Co pairs at 3.18 Å", "energy_meV_per_magnetic_atom": 18.1}, {"order": "spins opposed in none of the Co–Co pairs at 2.93 Å, all at 4.82 Å and half of the Ce–Co pairs at 3.18 Å", "energy_meV_per_magnetic_atom": 24}, {"order": "spins opposed in all of the Co–Co pairs at 2.93 Å, none at 4.82 Å and half of the Ce–Co pairs at 3.18 Å", "energy_meV_per_magnetic_atom": 63}]}, "measured": ["Measurements find no magnetic order, down to 0.4 K, by heat capacity and magnetisation, on a single crystal (Kong et al., arXiv:1311.3321, 2013)."], "ground_state": {"method": "r²SCAN", "program": "dft", "energy_above_hull_meV_per_atom": 0}, "notes_on_the_results": {"notes": ["By their coarse meshes of k-points, the list's energies can be several meV off.", "The polarisation is averaged over about 0.1 eV, and is negative since it favours the minority spin.", "Learned potentials relaxed some other structures of this formula and put them higher, and DFT didn't calculate them, so one may still be lower.", "Spins are parallel out to 2.93 Å, and opposed in all of the Ce–Co pairs at 3.18 Å and in none of the Ce–Ce pairs at 4.14 Å.", "This is the lowest state found from nine collinear starts. The list's distances and energies, per Ce or Co atom, are from rougher runs with fewer k-points, on the structure relaxed from parallel spins. Some spins of a parallel start turned over by themselves, so there is no relaxed parallel state to compare with. One of the rougher runs did end with its spins parallel (0.6 μB on Ce), at +30 on the list's scale. The list leaves out further states, from +24 up."]}}